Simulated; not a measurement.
{"formula": "Y6CuBi2", "space_group": "P-62m", "property": "magnetic moments under pressure", "method": {"name": "r²SCAN+rVV10, from cells of slightly less and more volume with the shape and atoms relaxed, at 0 K", "program": "dft", "known_error": "In our tests of r²SCAN on three strongly magnetic metals, the net moment's fall with pressure was within 12% of the measured one in two of them, but three times too small in YFe₂, and in 29 crystals whose d ln m/d ln V was 1 or more, another meta-GGA found no magnetic order in half, and typically differed by a factor of two in the rest."}, "notes": ["The values leave out spin–orbit coupling.", "The remaining notes are on the crystal's structure and ground state.", "r²SCAN+rVV10 can give a metal moments that are too large, or that the real one lacks, and can choose the wrong order."], "structure": {"cell": {"a": 8.367, "c": 4.17}, "sites": [["Y", "3f", 0.4051, 0, 0], ["Y", "3g", 0.7621, 0, 0.5], ["Cu", "1a", 0, 0, 0], ["Bi", "2d", "1/3", "2/3", 0.5]], "relaxed_in": "r²SCAN+rVV10", "starting_structure": "a calculated one from the Alexandria database"}, "values": {"log_moment_slope_with_log_volume": 0.48, "hydrostatic_bulk_modulus_GPa": 60.2}, "ground_state": {"method": "r²SCAN+rVV10", "program": "dft", "energy_above_hull_meV_per_atom": 0, "magnetic_order": "ferromagnetic"}, "notes_on_the_results": {"notes": ["With 2% less and more volume (steps of 0.02 in ln V), and the shape and atoms relaxed, in the same magnetic order, the pressure changes by +1.25 and −1.16 GPa, which is a bulk modulus of 60.2 GPa. Each 1% of volume changes a by 0.29% and c by 0.42%.", "The integral of the spin density's size, which is 0.64 μB per atom, changes by −1.02% when squeezed and by +0.90% when stretched, so d ln m/d ln V is 0.48. The net moment changes by −0.051 and +0.043 μB per formula unit."]}, "run_times": {"this_property": ["r²SCAN+rVV10 relaxation in a fixed cell, 5 runs (9 atoms, 432 k-points, spin-polarised): from 24 s (1 step) to 39 s (3 steps) on 16 vCPUs (AMD EPYC), summing to 2.5 min."]}}